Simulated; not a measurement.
{"formula": "CuN3", "space_group": "I4_1/amd", "property": "relaxed structure and ground state", "method": {"name": "r²SCAN+rVV10", "program": "dft", "in_general": "The crystal is relaxed with density functional theory in a plane-wave PAW code, using r²SCAN+rVV10, with spin. That is r²SCAN, a meta-GGA functional, with the nonlocal rVV10 term for dispersion forces. DFT starts from a learned potential's guess (PET-MAD or PET-OMat) where that lies near the starting structure, and from the starting structure too where the guess goes far. A few collinear magnetic orders are tried wherever a moment survives, and the relaxation keeps the starting symmetry unless such an order lowers it. All this is at 0 K, for perfectly ordered crystals, without zero-point energy, spin–orbit coupling or a Hubbard U.", "caveats": ["r²SCAN makes azides too stable beside N₂. In our tests without dispersion, 11 metal azides all came out below their measured formation enthalpies (Gray and Waddington, 1956, Proc. R. Soc. Lond. A 235, 106), by 0.5 to 1.1 eV for each N₃ group. So an azide can seem stable though the real one would release energy by giving off N₂."]}, "notes": ["r²SCAN makes azides too stable beside N₂. In our tests without dispersion, 11 metal azides all came out below their measured formation enthalpies (Gray and Waddington, 1956, Proc. R. Soc. Lond. A 235, 106), by 0.5 to 1.1 eV for each N₃ group. So an azide can seem stable though the real one would release energy by giving off N₂."], "structure": {"origin_choice": 2, "cell": {"a": 7.916, "c": 5.81}, "sites": [["Cu", "8c", 0, 0, 0], ["N", "8d", 0, 0, 0.5], ["N", "16h", 0, 0.0653, 0.6824]], "relaxed_in": "r²SCAN+rVV10", "starting_structure": "a measured one from the Crystallography Open Database", "before_relaxation": {"space_group": "I4_1/a", "origin_choice": 2, "cell": {"a": 8.653, "c": 5.594}, "sites": [["Cu", "8c", 0, 0, 0], ["N", "8d", 0, 0, 0.5], ["N", "16f", 0.077, 0.077, 0.375]]}}, "values": {"volume_Å3_per_atom": 11.38, "density_g_per_cm3": 3.85, "formation_energy_eV_per_atom": 0.563, "cohesive_energy_eV_per_atom": 4.07, "band_gap_eV": 1.08, "least_direct_gap_eV": 1.08, "magnetic_order": "none"}, "measured": ["The calculation began from the structure of COD 2310148 (Wilsdorf, Acta Crystallographica, 1948, doi:10.1107/S0365110X48000314)."], "notes_on_the_results": {"notes": ["Relaxed CuN₃: space group I4_1/amd, 16 atoms in the primitive cell, 11.38 Å³ per atom, 3.85 g/cm³", "The crystal began in space group I4_1/a with 16 atoms in the primitive cell, and ended within 0.03 Å of this higher symmetry.", "Neighbours: Cu has 6 N (2 at 1.92 and 4 at 2.49 Å, the nearest two 180° apart) [2 more N at 2.91 Å]. N1 has 2 N at 1.18 Å (180° apart). N2 has 1 N at 1.18 Å and 3 Cu (1 at 1.92 and 2 at 2.49 Å). The shortest Cu–Cu distance is 3.15 Å.", "DFT ends in this structure both from the starting structure and from a learned potential's guess.", "Formation energy: 0.563 eV per atom, from fcc Cu (space group Fm-3m) and N₂ molecules.", "Magnetism: no moments survive from a start with parallel spins.", "Band gap (r²SCAN+rVV10): 1.08 eV, direct, at Γ."]}, "run_times": {"this_calculation": ["The learned potential PET-MAD, first guess at the structure, which DFT may not use (16 atoms): 13 s on 4 vCPUs (Intel Xeon).", "r²SCAN+rVV10 single point, 2 runs (16 atoms, 45 k-points, spin-polarised): 43 to 44 s each on 4 vCPUs (Intel Xeon).", "r²SCAN+rVV10 relaxation, 2 runs (16 atoms): 8 s (256 k-points, 2 steps) and 72 s (45 k-points, 14 steps) on 16 vCPUs (AMD EPYC).", "r²SCAN+rVV10 relaxation, 3 runs (16 atoms): from 14 s (45 k-points, 2 steps) to 77 s (32 k-points, 8 steps) on 4 vCPUs (AMD EPYC), summing to 2.2 min.", "r²SCAN+rVV10 single point with band energies (16 atoms, 45 k-points, bands at 60 k-points): 5 s on 16 vCPUs (AMD EPYC).", "r²SCAN+rVV10 single point with band energies (16 atoms, 45 k-points, bands at 3 k-points): 8 s on 4 vCPUs (AMD EPYC).", "Together these used 39 vCPU-minutes."]}}